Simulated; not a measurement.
{"formula": "YAgF4", "space_group": "I4_1md", "property": "spin–orbit splittings at the band edges", "method": {"name": "r²SCAN with spin–orbit coupling", "program": "dft", "known_error": "In our tests on 11 semiconductors with no atom heavier than tellurium, r²SCAN's split-off energies were typically 5% under the measured ones (in Carrier and Wei, arXiv:cond-mat/0403409), while its gaps are usually too narrow, and its spin splittings have had only one test against measurement (Sakano et al., arXiv:1205.3005)."}, "notes": ["The bands, and so the gap, were made self-consistent with spin–orbit coupling, with no atom moved.", "Coordinates of k are in the reciprocal axes of the conventional cell.", "The remaining notes are on the crystal's structure and ground state.", "r²SCAN puts Cu's and Ag's filled d levels too high, so such a compound's gap is typically 1 to 2 eV too narrow, and can close."], "caution": "The crystal's structure or ground state is in some doubt; see the notes after the results.", "structure": {"cell": {"a": 7.39, "c": 7.483}, "sites": [["Ag", "4a", 0, 0, 0], ["Y", "4a", 0, 0, 0.4875], ["F", "8b", 0, 0.1977, 0.2816], ["F", "8b", 0, 0.2017, 0.709]], "relaxed_in": "r²SCAN", "starting_structure": "a calculated one from the Alexandria database"}, "values": {"r²SCAN_gap_without_the_coupling_eV": 2.78, "r²SCAN_gap_with_the_coupling_eV": 2.73, "valence_top_at": "near k = (0.02, 0, 0.23)", "conduction_bottom_at": "Γ", "valence_spin_splitting_meV": 1, "conduction_spin_splitting_meV": 0, "conduction_spin_splitting_coefficient_α_eV_Å": "under 0.05"}, "ground_state": {"method": "r²SCAN", "program": "dft", "energy_above_hull_meV_per_atom": 135, "magnetic_order": "none"}, "notes_on_the_results": {"notes": ["Without the coupling, neither edge is a threefold level that lies clear of the other bands, so no split-off energy is given.", "Spins at the valence edge: the band's two branches lie within 1 meV of each other. The edge lies 0.193 Å⁻¹ from Γ, where time reversal makes them meet, and 5.1 meV higher than the band there. That is more than the splitting, so the edge has been moved by something else, and no linear coefficient describes it.", "Spins at the conduction edge: the band's two branches lie within 1 meV of each other. Near Γ they have no splitting that is linear in k, or one with a coefficient under 0.05 eV Å. The fit gives about 0.007, which is too small to be resolved here.", "The remaining notes are on the crystal's structure and ground state.", "The crystal lies 135 meV per atom above another structure of this formula, one built by analogy with a form of KGdF₄, in space group Pnma."]}, "run_times": {"this_property": ["r²SCAN+SOC single point with band energies (12 atoms, 45 k-points, with a search for the band edges over many further k-points): 41 s on 16 vCPUs (Intel Xeon)."]}}